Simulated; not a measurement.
{"formula": "Y3RhTe", "space_group": "P2_1/m", "property": "Bader charges", "method": {"name": "r²SCAN+rVV10, with Bader's analysis of the density", "program": "our DFT code", "known_error": "In our tests on over 100 crystals, our DFT code's and VASP's mean charges of an element differed by 0.01 e in the median, and by about 0.3 e at most, in perchlorates, where our DFT code's match a calculation with all the electrons."}, "notes": ["Sites are numbered by element in the order of the structure's list, and are given only where an element's atoms differ by 0.05 e or more.", "A Bader charge is not an oxidation state: in a salt it's usually smaller, and in an alloy it also counts how the atoms share the space.", "Our own script averages the atoms' charges, and gives any maximum of the density on a bond between two like atoms of a non-metal or metalloid to those atoms.", "Electrons between the atoms, as in an electride, count as an atom's unless the density has a maximum there.", "The values leave out spin–orbit coupling."], "structure": {"cell": {"a": 8.533, "b": 3.87, "c": 8.696, "beta": 89.01}, "sites": [["Y", "2e", 0.092, 0.25, 0.145], ["Y", "2e", 0.665, 0.25, 0.1471], ["Y", "2e", 0.8349, 0.25, 0.5051], ["Rh", "2e", 0.109, 0.25, 0.7266], ["Te", "2e", 0.6131, 0.25, 0.7966]], "relaxed_in": "r²SCAN+rVV10", "starting_structure": "a calculated one from the Alexandria database"}, "values": {"mean_charges_e": {"Y": 1.45, "Rh": -2.81, "Te": -1.54}, "charges_of_unlike_sites_e": {"Y1": 1.39, "Y2": 1.54, "Y3": 1.42}, "mean_basin_volumes_Å3": {"Y": 19.6, "Rh": 39.3, "Te": 45.6}}, "ground_state": {"method": "r²SCAN+rVV10", "program": "our DFT code", "energy_above_hull_meV_per_atom": 126, "magnetic_order": "none"}, "run_times": {"this_property": ["Our DFT code, r²SCAN+rVV10 single point with Bader charges (10 atoms, 288 k-points): 20 s on 16 vCPUs (Intel Xeon)."]}}